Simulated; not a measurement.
{"formula": "SrZnGa2Ge", "space_group": "Imm2", "property": "plasma frequency and Fermi velocity", "method": {"name": "r²SCAN", "program": "The DFT code and BoltzTraP2 26.3.1", "known_error": "In our tests on 28 metals, its plasma frequencies missed the measured ones by 13% in the median and were mostly too high, most of all in the magnets Fe and FeSn, at 1.7 and 2.6 times the measured."}, "notes": ["BoltzTraP2 interpolated the bands from 13569 irreducible k-points. The sums over the Fermi surface are at 300 K, without spin–orbit coupling. The plasma frequency is Drude's, unscreened. All electrons are taken to have one mean free path λ, which isn't calculated. Correlations that make electrons heavier are left out."], "structure": {"cell": {"a": 4.461, "b": 4.392, "c": 10.545}, "sites": [["Sr", "2a", 0, 0, 0], ["Zn", "2b", 0, 0.5, 0.2483], ["Ga", "2a", 0, 0, 0.6242], ["Ga", "2b", 0, 0.5, 0.7511], ["Ge", "2a", 0, 0, 0.3859]], "relaxed_in": "r²SCAN", "starting_structure": "a calculated one from the Alexandria database"}, "values": {"plasma_frequency_eV": 3.87, "rms_fermi_velocity_1e5_m_per_s": 7.6, "resistivity_times_mean_free_path_1e-16_ohm_m2": 26.6, "lowest_plasma_frequency_eV": 2.91, "highest_plasma_frequency_eV": 4.65, "resistivity_times_mean_free_path_along_best_axis_1e-16_ohm_m2": 19.3, "resistivity_times_mean_free_path_along_worst_axis_1e-16_ohm_m2": 41.8}, "ground_state": {"method": "r²SCAN", "program": "dft", "energy_above_hull_meV_per_atom": 22, "magnetic_order": "none"}, "notes_on_the_results": {"notes": ["The plasma frequency is 4.65 eV along a, 3.86 along b and 2.91 along c, with a root mean square of 3.87. On their own k-mesh, these sums have 0.21 states per eV and atom at the Fermi level.", "The resistivity times λ is 19.3 × 10⁻¹⁶ Ω m² along a, 27.0 along b and 41.8 along c, with a harmonic mean of 26.6."]}, "run_times": {"this_property": ["r²SCAN single point with band energies, 7 runs (5 atoms, 480 k-points): from 22 s (bands at 152 k-points) to 37 s (bands at 320 k-points) on 4 vCPUs (AMD EPYC), summing to 3.5 min.", "r²SCAN single point with band energies, 8 runs (5 atoms, 480 k-points): from 14 s (bands at 787 k-points) to 42 s (bands at 3,421 k-points) on 16 vCPUs (AMD EPYC), summing to 4.2 min.", "BoltzTraP2, band interpolation and Boltzmann transport, 4 runs (5 atoms): from 14 s (3 bands, 152 irreducible k-points) to 50 s (4 bands, 2,293 irreducible k-points) on 4 vCPUs (AMD EPYC), summing to 93 s.", "BoltzTraP2, band interpolation and Boltzmann transport, 2 runs (5 atoms, 4 bands): 3.0 min (6,843 irreducible k-points) and 15 min (13,569 irreducible k-points) on 32 vCPUs (AMD EPYC).", "Together these used 11 vCPU-hours."]}}